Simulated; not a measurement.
{"material": "amorphous B₂Si₂O₇ on monolayer MoTe₂", "family": "amorphous insulators on monolayer channels", "design": {"channel": "MoTe2", "host": "Si", "guest": "B", "share": 0.5, "nitrogen": 0}, "what": "one periodic stack of amorphous B₂Si₂O₇ and monolayer MoTe₂, with two interfaces", "formula": "Mo12B30H8O109Si30Te24", "method": "A stack is periodic, with one perfect trigonal prismatic sheet of 12 formula units between the two faces of a film of the insulator. The film was melted and quenched alone by the learned potential PET-MAD, with every mass set to 25 u, and four hydrogens on each face, which extra anions balance (two H₂O in an oxide). Restraints kept it within 21 Å, the anions apart, and each hydrogen on an anion near its face. That potential, with D3's dispersion, laid the sheet on the film and set the stack's height. Then r²SCAN+rVV10 relaxed its atoms for up to about eight steps at Γ, and r²SCAN at one other k-point lined up the sheet and the film's middle by the potentials at their atoms. The insulator's edges are medians over 6 cells of the glass alone, which PET-MAD quenched and r²SCAN relaxed. They are from PBE0 with 1/ε∞ of exact exchange, in one snapshot of PET-MAD's zero-point and 300 K vibrations. The sheet is cut from the 2H crystal, as r²SCAN+rVV10 relaxes that. Its edges are the free sheet's in HSE06, each moved as spin–orbit coupling moves r²SCAN's. The code is our DFT code, but for the crystal, the spin–orbit shifts and the glass's ε∞, which are VASP's.", "check_against_measurements": {"summary": "This method failed its check, against 20 barriers for holes by photoemission on MoS₂ and WS₂ of one or more layers. A change of insulator was 1.31 eV off (root mean square), where 0.5 was allowed and predicting no change gives 1.28. The values were 1.0 eV off, and the worst, one each of TiO₂ and ZnO, 2.5 eV. Three changes of channel on silica were 0.95 eV off, against 0.57. Six conduction edges by internal photoemission were from 0.4 eV too low to 1.4 eV too high. These figures are from before hydrogen was tethered to the anions in the melt. The channel's gap, which the barrier for electrons subtracts, is unchecked, as are the density, the permittivity and the bonds.", "properties": {}}, "caveats": ["The barriers rest on the dipoles of the film's faces, which the potential and the assumed amount of hydrogen set, and the standard errors leave that out. The potential feels no long-range field, and nothing keeps a film unpolarised. So a stack's barriers are for the film's middle, between faces whose own can differ by 2 eV. An insulator that is grown on a sheet may meet it quite differently, and its screening of the sheet's gap isn't included.", "A stack has a gap if r²SCAN gives it over 0.3 eV at its one k-point. The others are averaged in, and the mean is unsound if they are the majority.", "By our own rule, a cell is partly crystallised if its cations' strongest Bragg peak is over half a perfect crystal's. Glassy ones have 0.15 to 0.4 of it, and some lie between.", "The hybrid's gaps of these glasses can miss those of real films by about 2 eV either way. Silica's is 9.9 eV against a measured 8.9 (Afanas'ev and Stesmans, 2000).", "The quick quench leaves defects in some films, such as molecules of water, or silicon with under four anions."], "against_photoemission": "This very pair wasn't compared. In the check's SiO₂ on multilayer MoTe₂, the insulator's conduction edge over the channel's valence edge is 0.28 eV below one group's measured value. This design may miss by another amount.", "this_stack": {"electron_barrier_ev": 3.309, "hole_barrier_ev": 5.744, "r2scan_gap_at_one_k_point_ev": 1.531}, "mean_of_all_stacks": {"electron_barrier_ev": 2.542, "hole_barrier_ev": 6.511, "percent_with_a_gap": 100.0}, "partly_crystallised": false, "strongest_bragg_peak_of_the_cations": 0.121, "closest_pair_across_without_hydrogen": {"atoms": "Te–O", "angstrom": 3.08}, "hydrogens_on_no_anion": 0, "oxygens_with_two_or_more_hydrogens": 0, "silicons_with_under_four_anions": 0, "quench_ps": 13.8, "structure_from_learned_potential": {"lattice_angstrom": [[12.271, 0.0, 0.0], [-6.135, 10.627, 0.0], [0.0, 0.0, 28.941]], "sites_fractional": [["Mo", 0.1765, 0.6857, 0.0593], ["Te", 0.8417, 0.352, 0.9967], ["Te", 0.8422, 0.3518, 0.1208], ["Mo", 0.3427, 0.02, 0.0594], ["Te", 0.0094, 0.6859, 0.9971], ["Te", 0.0089, 0.6858, 0.1204], ["Mo", 0.1759, 0.1863, 0.0593], ["Te", 0.842, 0.8522, 0.9973], ["Te", 0.8435, 0.8533, 0.1217], ["Mo", 0.3425, 0.5191, 0.0598], ["Te", 0.0089, 0.1847, 0.9969], ["Te", 0.0096, 0.1872, 0.1211], ["Mo", 0.5098, 0.8547, 0.0611], ["Te", 0.1771, 0.5191, 0.9969], ["Te", 0.1748, 0.5177, 0.1212], ["Mo", 0.5086, 0.3525, 0.0591], ["Te", 0.1762, 0.0196, 0.9969], ["Te", 0.1755, 0.0199, 0.1213], ["Mo", 0.6762, 0.6865, 0.06], ["Te", 0.3419, 0.3524, 0.9974], ["Te", 0.3427, 0.3525, 0.1216], ["Mo", 0.843, 0.0195, 0.0595], ["Te", 0.5101, 0.6898, 0.9995], ["Te", 0.5091, 0.6854, 0.1223], ["Mo", 0.6758, 0.1858, 0.0588], ["Te", 0.3442, 0.8531, 0.9979], ["Te", 0.3409, 0.8528, 0.122], ["Mo", 0.8413, 0.5185, 0.059], ["Te", 0.5087, 0.1858, 0.9968], ["Te", 0.5105, 0.1868, 0.1211], ["Mo", 0.0096, 0.8535, 0.059], ["Te", 0.6749, 0.5201, 0.9973], ["Te", 0.6746, 0.5183, 0.1211], ["Mo", 0.009, 0.3521, 0.0586], ["Te", 0.675, 0.0177, 0.9976], ["Te", 0.6783, 0.022, 0.1222], ["O", 0.2361, 0.0807, 0.7782], ["O", 0.4018, 0.4268, 0.4892], ["B", 0.4727, 0.5549, 0.4925], ["Si", 0.566, 0.2966, 0.5541], ["O", 0.4265, 0.311, 0.2902], ["Si", 0.5113, 0.1716, 0.6203], ["O", 0.4431, 0.0189, 0.6223], ["O", 0.6034, 0.4561, 0.3494], ["O", 0.208, 0.3469, 0.34], ["B", 0.2307, 0.073, 0.4494], ["Si", 0.7568, 0.8219, 0.8414], ["O", 0.6189, 0.0945, 0.2606], ["O", 0.373, 0.1981, 0.2205], ["B", 0.6327, 0.7306, 0.6207], ["O", 0.6228, 0.4631, 0.8756], ["B", 0.1123, 0.5672, 0.8018], ["O", 0.7749, 0.4291, 0.8194], ["O", 0.5544, 0.3873, 0.7899], ["B", 0.4382, 0.1449, 0.8449], ["O", 0.5404, 0.8644, 0.2263], ["B", 0.4352, 0.0408, 0.7755], ["O", 0.0157, 0.5938, 0.804], ["O", 0.9115, 0.0885, 0.7891], ["O", 0.1112, 0.9759, 0.4574], ["O", 0.2163, 0.067, 0.6787], ["O", 0.9037, 0.5402, 0.5221], ["O", 0.5129, 0.5595, 0.8234], ["B", 0.1929, 0.5355, 0.6628], ["Si", 0.9556, 0.1274, 0.7357], ["O", 0.5376, 0.7906, 0.3788], ["O", 0.8383, 0.613, 0.7582], ["B", 0.5471, 0.1552, 0.7101], ["O", 0.6376, 0.2402, 0.5869], ["O", 0.3809, 0.8049, 0.6106], ["Si", 0.9918, 0.4807, 0.5083], ["Si", 0.7818, 0.6741, 0.4007], ["Si", 0.7645, 0.4606, 0.2553], ["Si", 0.6732, 0.5931, 0.5506], ["O", 0.1821, 0.5173, 0.6153], ["O", 0.3401, 0.1613, 0.8586], ["B", 0.3098, 0.4135, 0.7162], ["O", 0.381, 0.8009, 0.4769], ["Si", 0.4228, 0.7759, 0.3466], ["O", 0.8422, 0.2411, 0.261], ["O", 0.4822, 0.5503, 0.9122], ["Si", 0.1862, 0.7918, 0.3688], ["O", 0.4388, 0.2267, 0.5876], ["O", 0.3715, 0.6499, 0.3154], ["Si", 0.5405, 0.4507, 0.2999], ["O", 0.9431, 0.6521, 0.6541], ["Si", 0.2037, 0.0735, 0.8333], ["B", 0.4361, 0.8579, 0.519], ["O", 0.8985, 0.3292, 0.5123], ["B", 0.5908, 0.1907, 0.4733], ["O", 0.8555, 0.6522, 0.3585], ["O", 0.5293, 0.2138, 0.6741], ["O", 0.3793, 0.4206, 0.751], ["O", 0.6369, 0.8423, 0.8388], ["Si", 0.0923, 0.9261, 0.6672], ["O", 0.0733, 0.3911, 0.3835], ["B", 0.9143, 0.6559, 0.5189], ["O", 0.7913, 0.7837, 0.7925], ["O", 0.2166, 0.6398, 0.8274], ["O", 0.3017, 0.6384, 0.679], ["O", 0.4943, 0.1539, 0.7527], ["O", 0.7076, 0.9482, 0.2903], ["O", 0.0759, 0.2992, 0.2724], ["O", 0.2407, 0.4043, 0.6841], ["O", 0.0801, 0.6815, 0.3361], ["O", 0.8923, 0.7698, 0.435], ["B", 0.3794, 0.1991, 0.2678], ["Si", 0.8429, 0.8938, 0.6699], ["Si", 0.5175, 0.4914, 0.776], ["B", 0.3302, 0.0416, 0.3329], ["O", 0.694, 0.7314, 0.3844], ["O", 0.306, 0.7693, 0.3745], ["O", 0.3721, 0.6904, 0.8834], ["O", 0.4757, 0.897, 0.3118], ["O", 0.1428, 0.9337, 0.855], ["O", 0.4267, 0.1127, 0.3626], ["O", 0.4323, 0.7583, 0.8056], ["O", 0.6746, 0.5381, 0.4233], ["Si", 0.768, 0.6929, 0.7484], ["B", 0.7202, 0.214, 0.2583], ["O", 0.0226, 0.7553, 0.5012], ["O", 0.0914, 0.6482, 0.602], ["O", 0.4104, 0.0363, 0.8217], ["O", 0.5613, 0.2338, 0.8523], ["O", 0.5102, 0.8455, 0.6884], ["O", 0.1109, 0.5294, 0.542], ["B", 0.5597, 0.8413, 0.8048], ["O", 0.428, 0.6258, 0.471], ["O", 0.6176, 0.5959, 0.7419], ["O", 0.7136, 0.705, 0.8772], ["O", 0.5073, 0.7996, 0.5282], ["O", 0.2409, 0.3776, 0.4202], ["O", 0.2574, 0.1941, 0.4559], ["B", 0.5769, 0.4541, 0.3954], ["O", 0.8655, 0.0157, 0.7004], ["Si", 0.4237, 0.7423, 0.6507], ["O", 0.6536, 0.4937, 0.2626], ["B", 0.4303, 0.1054, 0.4099], ["O", 0.8871, 0.4257, 0.7411], ["O", 0.4944, 0.5539, 0.2996], ["O", 0.041, 0.5106, 0.4552], ["O", 0.6933, 0.3081, 0.252], ["O", 0.4578, 0.3713, 0.4101], ["O", 0.6126, 0.9233, 0.769], ["Si", 0.1586, 0.0591, 0.7312], ["Si", 0.3392, 0.3415, 0.4436], ["O", 0.5078, 0.6871, 0.6286], ["O", 0.8182, 0.6728, 0.5331], ["Si", 0.9616, 0.0878, 0.8408], ["O", 0.6083, 0.0866, 0.7062], ["Si", 0.5838, 0.9517, 0.2724], ["O", 0.9267, 0.0887, 0.2318], ["O", 0.3288, 0.0858, 0.2896], ["B", 0.8167, 0.2629, 0.4773], ["B", 0.128, 0.5641, 0.5873], ["O", 0.2834, 0.4645, 0.272], ["O", 0.9731, 0.9265, 0.6427], ["B", 0.1859, 0.3692, 0.2953], ["O", 0.8371, 0.526, 0.2071], ["O", 0.6294, 0.4464, 0.5534], ["O", 0.9391, 0.1792, 0.8751], ["O", 0.9128, 0.4733, 0.3782], ["O", 0.1157, 0.7849, 0.4166], ["B", 0.3412, 0.6956, 0.8375], ["O", 0.081, 0.489, 0.6872], ["B", 0.4417, 0.733, 0.4885], ["O", 0.7254, 0.4627, 0.6583], ["O", 0.5448, 0.1504, 0.4297], ["B", 0.0585, 0.7097, 0.6316], ["O", 0.1324, 0.8355, 0.6406], ["O", 0.1102, 0.1296, 0.8409], ["B", 0.3851, 0.5563, 0.2962], ["O", 0.8732, 0.5147, 0.2937], ["O", 0.7237, 0.8488, 0.6361], ["O", 0.6688, 0.6547, 0.5994], ["Si", 0.9312, 0.5819, 0.3426], ["B", 0.8315, 0.5516, 0.6551], ["Si", 0.9744, 0.4147, 0.4123], ["O", 0.8092, 0.7729, 0.7022], ["O", 0.3212, 0.0471, 0.4349], ["Si", 0.8765, 0.5154, 0.7799], ["Si", 0.0076, 0.4063, 0.7313], ["B", 0.1728, 0.3704, 0.3822], ["Si", 0.5835, 0.5705, 0.8728], ["B", 0.661, 0.8199, 0.3775], ["O", 0.1004, 0.4658, 0.7771], ["O", 0.8798, 0.9453, 0.8612], ["O", 0.0571, 0.9073, 0.7237], ["O", 0.0974, 0.149, 0.733], ["Si", 0.934, 0.1841, 0.2725], ["O", 0.4186, 0.937, 0.5462], ["B", 0.4151, 0.9215, 0.5935], ["O", 0.5838, 0.6142, 0.5149], ["O", 0.8583, 0.2838, 0.4322], ["O", 0.6935, 0.1832, 0.487], ["O", 0.4092, 0.9331, 0.7524], ["O", 0.2333, 0.9248, 0.3431], ["Si", 0.038, 0.8239, 0.4519], ["Si", 0.6305, 0.3772, 0.8342], ["O", 0.54, 0.2436, 0.5013], ["Si", 0.5349, 0.9448, 0.7276], ["B", 0.786, 0.0022, 0.3286], ["O", 0.8947, 0.1136, 0.3227], ["O", 0.9605, 0.2587, 0.7252], ["O", 0.7559, 0.9424, 0.3696], ["H", 0.8527, 0.0067, 0.2334], ["H", 0.3343, 0.1127, 0.2095], ["H", 0.4673, 0.8544, 0.2102], ["H", 0.9269, 0.5733, 0.2112], ["H", 0.9765, 0.2657, 0.8657], ["H", 0.0615, 0.8693, 0.8446], ["H", 0.4383, 0.596, 0.9045], ["H", 0.2965, 0.655, 0.9018]]}, "structure_after_r2scan": {"lattice_angstrom": [[12.271, 0.0, 0.0], [-6.135, 10.627, 0.0], [0.0, 0.0, 28.941]], "sites_fractional": [["Mo", 0.1906, 0.7247, 0.057], ["Te", 0.8562, 0.3907, 0.9943], ["Te", 0.8567, 0.3898, 0.1189], ["Mo", 0.3563, 0.0573, 0.0573], ["Te", 0.0228, 0.7241, 0.9951], ["Te", 0.0229, 0.7231, 0.1189], ["Mo", 0.1893, 0.2235, 0.0581], ["Te", 0.857, 0.8914, 0.9948], ["Te", 0.8564, 0.8909, 0.1197], ["Mo", 0.3565, 0.5566, 0.0571], ["Te", 0.024, 0.2237, 0.9955], ["Te", 0.023, 0.2257, 0.1196], ["Mo", 0.524, 0.8932, 0.0581], ["Te", 0.1905, 0.5579, 0.995], ["Te", 0.1897, 0.5571, 0.119], ["Mo", 0.5223, 0.3907, 0.0569], ["Te", 0.1893, 0.0574, 0.9953], ["Te", 0.1891, 0.0564, 0.1196], ["Mo", 0.6912, 0.7249, 0.0571], ["Te", 0.3533, 0.3874, 0.9956], ["Te", 0.357, 0.3912, 0.1199], ["Mo", 0.8567, 0.0575, 0.0574], ["Te", 0.5246, 0.7277, 0.9964], ["Te", 0.5236, 0.7236, 0.1192], ["Mo", 0.6908, 0.2241, 0.0567], ["Te", 0.3577, 0.8919, 0.9951], ["Te", 0.3559, 0.891, 0.1195], ["Mo", 0.8557, 0.5561, 0.0571], ["Te", 0.5228, 0.2238, 0.9948], ["Te", 0.5248, 0.2249, 0.1188], ["Mo", 0.0226, 0.8907, 0.0573], ["Te", 0.69, 0.5576, 0.9952], ["Te", 0.6886, 0.557, 0.1191], ["Mo", 0.0229, 0.391, 0.0566], ["Te", 0.6903, 0.0571, 0.9949], ["Te", 0.6915, 0.0596, 0.1199], ["O", 0.2393, 0.0673, 0.7775], ["O", 0.3888, 0.421, 0.4911], ["B", 0.4646, 0.5482, 0.4944], ["Si", 0.5622, 0.2868, 0.5569], ["O", 0.4176, 0.3135, 0.2932], ["Si", 0.525, 0.1669, 0.6238], ["O", 0.455, 0.0141, 0.6266], ["O", 0.5899, 0.465, 0.3508], ["O", 0.1996, 0.3538, 0.341], ["B", 0.2192, 0.0703, 0.4499], ["Si", 0.7583, 0.8012, 0.8401], ["O", 0.6081, 0.1017, 0.2619], ["O", 0.3696, 0.2136, 0.2211], ["B", 0.6384, 0.7227, 0.6201], ["O", 0.6092, 0.4364, 0.8751], ["B", 0.1069, 0.5551, 0.8031], ["O", 0.7681, 0.4128, 0.8176], ["O", 0.5469, 0.3665, 0.7887], ["B", 0.4376, 0.1221, 0.8444], ["O", 0.5222, 0.8741, 0.2237], ["B", 0.4347, 0.0181, 0.7756], ["O", 0.0095, 0.5808, 0.8037], ["O", 0.92, 0.0701, 0.7893], ["O", 0.1011, 0.9719, 0.4591], ["O", 0.2184, 0.0498, 0.6788], ["O", 0.9134, 0.5426, 0.5314], ["O", 0.511, 0.542, 0.8226], ["B", 0.2012, 0.5055, 0.666], ["Si", 0.9605, 0.1137, 0.7365], ["O", 0.5226, 0.7851, 0.3763], ["O", 0.834, 0.5971, 0.7567], ["B", 0.5591, 0.1389, 0.7128], ["O", 0.6419, 0.233, 0.5863], ["O", 0.3898, 0.7998, 0.6147], ["Si", 0.9893, 0.4732, 0.5134], ["Si", 0.7699, 0.6731, 0.4015], ["Si", 0.7578, 0.4657, 0.2556], ["Si", 0.6698, 0.5828, 0.55], ["O", 0.1841, 0.4873, 0.6177], ["O", 0.3401, 0.1379, 0.8588], ["B", 0.3077, 0.4054, 0.716], ["O", 0.3896, 0.8057, 0.4785], ["Si", 0.4109, 0.7769, 0.3438], ["O", 0.8323, 0.2416, 0.2588], ["O", 0.4936, 0.5534, 0.9117], ["Si", 0.1758, 0.7935, 0.3662], ["O", 0.4454, 0.2212, 0.595], ["O", 0.3598, 0.6537, 0.3113], ["Si", 0.5307, 0.4552, 0.3001], ["O", 0.9525, 0.622, 0.6582], ["Si", 0.2046, 0.0508, 0.8329], ["B", 0.4411, 0.8556, 0.5219], ["O", 0.8866, 0.3236, 0.514], ["B", 0.5778, 0.1872, 0.4739], ["O", 0.8427, 0.6541, 0.3582], ["O", 0.5574, 0.2095, 0.6772], ["O", 0.3761, 0.4077, 0.7497], ["O", 0.6319, 0.8124, 0.8418], ["Si", 0.0932, 0.9095, 0.6681], ["O", 0.0678, 0.3992, 0.3858], ["B", 0.9128, 0.6498, 0.5193], ["O", 0.7876, 0.7734, 0.7882], ["O", 0.2115, 0.6332, 0.8274], ["O", 0.3082, 0.6216, 0.6791], ["O", 0.4958, 0.1324, 0.7532], ["O", 0.6909, 0.9467, 0.2871], ["O", 0.0637, 0.2968, 0.2742], ["O", 0.2379, 0.3997, 0.6841], ["O", 0.0675, 0.6865, 0.3333], ["O", 0.8825, 0.7691, 0.4352], ["B", 0.372, 0.206, 0.2679], ["Si", 0.846, 0.8806, 0.6695], ["Si", 0.5154, 0.4747, 0.7756], ["B", 0.322, 0.0454, 0.3314], ["O", 0.6784, 0.7276, 0.3876], ["O", 0.2931, 0.7677, 0.3725], ["O", 0.361, 0.6708, 0.8856], ["O", 0.4646, 0.9013, 0.3111], ["O", 0.1372, 0.9065, 0.8499], ["O", 0.4167, 0.1162, 0.3621], ["O", 0.4285, 0.7452, 0.8096], ["O", 0.666, 0.5361, 0.4249], ["Si", 0.7644, 0.6773, 0.7464], ["B", 0.7116, 0.2187, 0.2563], ["O", 0.0169, 0.7466, 0.4988], ["O", 0.1122, 0.6348, 0.6076], ["O", 0.4076, 0.0118, 0.8215], ["O", 0.5607, 0.2119, 0.8496], ["O", 0.5192, 0.8258, 0.6915], ["O", 0.1056, 0.5044, 0.5466], ["B", 0.557, 0.82, 0.809], ["O", 0.4259, 0.6236, 0.4721], ["O", 0.614, 0.5778, 0.7406], ["O", 0.7232, 0.6792, 0.8716], ["O", 0.5094, 0.7941, 0.5304], ["O", 0.2314, 0.3768, 0.4213], ["O", 0.2448, 0.191, 0.4567], ["B", 0.5659, 0.4553, 0.3969], ["O", 0.8709, 0.0016, 0.7009], ["Si", 0.4294, 0.7287, 0.6525], ["O", 0.6455, 0.4962, 0.2644], ["B", 0.4191, 0.1078, 0.4092], ["O", 0.8858, 0.4117, 0.7404], ["O", 0.4837, 0.5576, 0.2977], ["O", 0.0373, 0.5102, 0.4605], ["O", 0.689, 0.3147, 0.248], ["O", 0.4482, 0.3692, 0.4122], ["O", 0.6125, 0.9031, 0.7734], ["Si", 0.1612, 0.0463, 0.731], ["Si", 0.3277, 0.3385, 0.4446], ["O", 0.513, 0.6769, 0.6273], ["O", 0.8097, 0.6602, 0.5281], ["Si", 0.9652, 0.0679, 0.8418], ["O", 0.6172, 0.0675, 0.7099], ["Si", 0.5697, 0.9567, 0.2704], ["O", 0.9212, 0.0919, 0.2299], ["O", 0.3208, 0.0899, 0.2884], ["B", 0.8069, 0.2639, 0.4777], ["B", 0.1329, 0.5404, 0.5917], ["O", 0.2709, 0.4631, 0.2713], ["O", 0.9758, 0.9103, 0.6423], ["B", 0.1746, 0.37, 0.2957], ["O", 0.8339, 0.5472, 0.2108], ["O", 0.626, 0.4362, 0.5537], ["O", 0.9412, 0.1608, 0.8742], ["O", 0.9141, 0.4914, 0.3839], ["O", 0.1057, 0.7862, 0.4144], ["B", 0.3337, 0.682, 0.8404], ["O", 0.0874, 0.4742, 0.6898], ["B", 0.4448, 0.7324, 0.4899], ["O", 0.7227, 0.4605, 0.6526], ["O", 0.5335, 0.1544, 0.4299], ["B", 0.0678, 0.6885, 0.6358], ["O", 0.1324, 0.8156, 0.6441], ["O", 0.1132, 0.1078, 0.8433], ["B", 0.3735, 0.5583, 0.2937], ["O", 0.8561, 0.503, 0.2979], ["O", 0.7282, 0.8414, 0.6354], ["O", 0.6769, 0.6486, 0.5989], ["Si", 0.9207, 0.5849, 0.3434], ["B", 0.8349, 0.5353, 0.6542], ["Si", 0.9706, 0.4233, 0.4153], ["O", 0.8079, 0.7544, 0.6993], ["O", 0.3098, 0.0468, 0.4339], ["Si", 0.8716, 0.4997, 0.7791], ["Si", 0.0074, 0.3923, 0.7329], ["B", 0.1653, 0.3753, 0.3833], ["Si", 0.5844, 0.5539, 0.872], ["B", 0.6463, 0.8148, 0.3758], ["O", 0.0961, 0.4527, 0.7795], ["O", 0.8777, 0.925, 0.8602], ["O", 0.0559, 0.8949, 0.7244], ["O", 0.1045, 0.1404, 0.7313], ["Si", 0.9219, 0.1829, 0.2706], ["O", 0.4235, 0.9321, 0.5504], ["B", 0.424, 0.9159, 0.5978], ["O", 0.5748, 0.6036, 0.5174], ["O", 0.8505, 0.2915, 0.433], ["O", 0.6831, 0.1832, 0.4866], ["O", 0.4094, 0.912, 0.7514], ["O", 0.226, 0.9279, 0.3416], ["Si", 0.028, 0.8205, 0.4511], ["Si", 0.6235, 0.3563, 0.8334], ["O", 0.5224, 0.2291, 0.5049], ["Si", 0.5392, 0.9245, 0.7305], ["B", 0.77, 0.9974, 0.325], ["O", 0.8784, 0.1093, 0.3204], ["O", 0.9616, 0.2441, 0.7275], ["O", 0.7421, 0.934, 0.3654], ["H", 0.8451, 0.0126, 0.2258], ["H", 0.3312, 0.1319, 0.2068], ["H", 0.4591, 0.8769, 0.2047], ["H", 0.9219, 0.5743, 0.2091], ["H", 0.0118, 0.2266, 0.891], ["H", 0.1307, 0.8403, 0.83], ["H", 0.4518, 0.6013, 0.904], ["H", 0.2876, 0.6327, 0.9054]]}, "definitions": "The barrier for holes is the channel's valence edge less the insulator's, and that for electrons is the insulator's conduction edge less the channel's. By our own rule, the glass's valence edge passes over one filled level for every 20 anions, which in oxides usually puts it 0.2 to 0.7 eV under the highest, and with nitrogen can put it further. Its conduction edge passes over up to as many empty levels that are spread over fewer than ten atoms.", "run_times": ["r²SCAN and HSE06 on the channel in our DFT code, 2 runs (3 to 12 atoms): 17 to 235 s each on 16 vCPUs (AMD EPYC, Intel Xeon).", "melt, quench and vibrations of the glass with PET-MAD, 6 runs (121 atoms): 1,122 to 1,188 s each on 4 vCPUs (Intel Xeon).", "r²SCAN relaxation of the glass in our DFT code, 6 runs (121 atoms): 136 to 361 s each on 16 vCPUs (AMD EPYC, Intel Xeon).", "levels of the glass in our DFT code, once with HSE06 and twice with dielectric-dependent PBE0, 6 runs (121 atoms): 180 to 384 s each on 16 vCPUs (AMD EPYC, Intel Xeon).", "melt and quench of the film with PET-MAD, 16 runs (177 atoms): 1,316 to 3,251 s each on 4 vCPUs (AMD EPYC, Intel Xeon).", "relaxation of the sheet on the film with PET-MAD and D3, 16 runs (213 atoms): 492 to 1,033 s each on 4 vCPUs (AMD EPYC, Intel Xeon).", "r²SCAN+rVV10 relaxation of the stack in our DFT code, 16 runs (213 atoms): 92 to 293 s each on 16 vCPUs (AMD EPYC, Intel Xeon)."]}